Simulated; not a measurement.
{"formula": "TiMoN2", "space_group": "P4/mmm", "property": "relaxed structure and formation energy", "method": {"name": "r²SCAN", "program": "dft", "known_error": "On compounds other than oxides and halides in our tests, it missed measured formation enthalpies by 0.06 eV per atom and volumes by 1.6% on average. Its competing phases and elements may have used one too. Put on one zero, their energies agreed within 0.13 meV per atom in nine of ten, but about one magnetic run in fifty ended in another state."}, "notes": ["A learned potential took the relaxation's first steps, and DFT finished it. No distortion of lower symmetry was looked for, except any that an order of spins or orbitals brings, so the crystal may be unstable against one.", "The hull is built from a list of measured and predicted phases of these elements, in the same method. Most of those were relaxed by a learned potential and then loosely by DFT, which in a few left the potential's cell as it was.", "In our tests the cohesive energies of 22 transition metals missed by 0.4 eV per atom on average, and a compound carries its elements' errors in proportion.", "The states at the Fermi level are averaged over about 0.1 eV.", "A label such as N1 counts that element's sites, in the structure's order.", "The formation energy is relative to ω-Ti (lower in r²SCAN than its usual form), bcc Mo and N₂ molecules.", "Our list of phases has no other structure of this formula, so none was compared."], "caution": "Some of these results are doubtful; see the notes after them.", "values": {"formation_energy_eV_per_atom": -1.049, "energy_above_hull_meV_per_atom": 195, "cohesive_energy_eV_per_atom": 6.02, "band_gap_eV": 0.0, "states_at_fermi_level_per_eV_per_atom": 0.47, "unenhanced_sommerfeld_coefficient_mJ_per_K2_per_mol_of_atoms": 1.11, "density_g_per_cm3": 7.23, "volume_Å3_per_atom": 9.87, "magnetic_order": "antiferromagnetic", "kind_of_order_is_decided_in_this_method": true, "net_moment_μB_per_formula_unit": 0.0, "dimensions_of_bonding": 3, "is_polar": false, "nearest_neighbours_Å": {"Mo–N": 2.14, "Ti–N": 2.14}, "neighbours": {"Ti": "6 N (4 at 2.14 and 2 at 2.15 Å), 4 Ti at 3.03 Å and 8 Mo at 3.04 Å [TiN₆ octahedron]", "Mo": "6 N (4 at 2.14 and 2 at 2.15 Å), 4 Mo at 3.03 Å and 8 Ti at 3.04 Å [MoN₆ octahedron]", "N1": "4 Mo at 2.14 Å and 2 Ti at 2.15 Å", "N2": "4 Ti at 2.14 Å and 2 Mo at 2.15 Å"}, "lowest_mixture_of_other_formulas": [{"formula": "TiN", "space_group": "Fm-3m", "share_of_atoms": 0.5, "formation_energy_eV_per_atom": -1.943, "structure_is_from": "the Materials Project"}, {"formula": "Mo5N6", "space_group": "P6_3/mcm", "share_of_atoms": 0.458, "formation_energy_eV_per_atom": -0.595, "structure_is_by_analogy": true}, {"formula": "Mo", "share_of_atoms": 0.042}], "energy_above_that_mixture_meV_per_atom": 195}, "structure": {"cell": {"a": 3.03, "c": 4.3}, "sites": [["Ti", "1a", 0, 0, 0], ["Mo", "1d", 0.5, 0.5, 0.5], ["N", "1b", 0, 0, 0.5], ["N", "1c", 0.5, 0.5, 0]], "relaxed_in": "r²SCAN", "before_relaxation": {"source": "an ordered model of a disordered alloy, made by putting other elements into a structure from the Materials Project or the Crystallography Open Database and relaxing it with the learned potential PET-OMat", "space_group": "P4/mmm", "cell": {"a": 3.026, "c": 4.31}, "sites": [["Ti", "1a", 0, 0, 0], ["Mo", "1d", 0.5, 0.5, 0.5], ["N", "1b", 0, 0, 0.5], ["N", "1c", 0.5, 0.5, 0]]}}, "notes_on_the_results": {"notes": ["Only some starts reach its moments, and DFT often gives such a metal moments that the real one lacks, so this one's may not be real."]}, "run_times": {"relaxation_and_ground_state": ["The learned potential PET-MAD, first guess at the structure, which DFT may not use (4 atoms): 9 s on 4 vCPUs (AMD EPYC).", "r²SCAN single point, 13 runs: from 3 s (4 atoms, 768 k-points, light settings) to 13 s (8 atoms, 384 k-points, spin-polarised, light settings) on 4 vCPUs (AMD EPYC), summing to 81 s.", "r²SCAN relaxation, 4 runs (4 atoms, 864 k-points, spin-polarised): from 7 s to 9 s (both of those: 5 steps) on 4 vCPUs (AMD EPYC), summing to 31 s.", "r²SCAN relaxation, 3 runs: from 6 s (4 atoms, 5,324 k-points, 6 steps) to 15 s (8 atoms, 1,024 k-points, spin-polarised, 4 steps) on 16 vCPUs, summing to 32 s.", "r²SCAN single point with band energies (8 atoms, 1,024 k-points, bands at 258 k-points, spin-polarised): 9 s on 16 vCPUs (AMD EPYC).", "Together these used 19 vCPU-minutes."]}}